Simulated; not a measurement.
{"formula": "Y5Ni2Cu", "space_group": "I4/mcm", "property": "optical response and colour of a metal", "method": {"name": "r²SCAN", "program": "dft", "known_error": "In our tests on 21 metals, its reflectance near 633 nm missed the measured one by 4 percentage points in the median, but by 19 to 28 in copper, TiN and AuAl₂, and in an earlier test by 38 in VN."}, "notes": ["The spectrum is that of independent particles, without local fields or spin–orbit coupling. The free electrons' damping isn't calculated, but taken as 0.1 eV. The transitions between bands are smeared by 0.1 eV, and their lifetimes, which would smooth peaks and dips, are left out.", "A reflectance is a flat surface's at normal incidence, and the colour is that of its mirror reflection in daylight. They and ε are means over polarisations. The film is free-standing and has that mean ε, and the sunlight is AM1.5G. The sphere is far smaller than the wavelength, and a value for a range is a mean over photon energy.", "The lowest plasmon is taken as the first energy at which ε₁ rises through zero with an ε₂ under 2, or under 5 if that zero is sharp. The strongest peak of energy loss can lie far higher. Over 8 eV ε₁ often grazes zero, so the plasmon can be many eV wide, and another zero could have counted. Its energy hasn't been tested against measurement."], "values": {"unscreened_plasma_energy_of_free_electrons_eV": 2.26, "polarisation_of_plasmon_and_onset": "none, as they are those of the mean ε", "lowest_plasmon_eV": 12.59, "interband_onset_eV": null, "reflectance_percent": {"450 nm": 51, "550 nm": 56, "633 nm": 57, "650 nm": 58}, "permittivity_at_633_nm": {"ε1": -4.9, "ε2": 16}, "interband_ε2": {"0.5 eV": 78, "0.75 eV": 54, "1 eV": 42, "1.25 eV": 31, "1.5 eV": 24, "2 eV": 16, "3 eV": 9.9, "5 eV": 4.4}, "plasmonic_quality_−ε1/ε2_at_633_nm": 0.31, "colour_CIELAB": {"L*": 80, "a*": -1, "b*": 4, "C*": 4}, "sunlight_absorbed_by_an_opaque_piece_percent": 39, "daylight_through_a_10_nm_film_percent": 29, "width_of_hyperbolic_range_eV": 0.0, "absorption_of_a_small_sphere_in_water_um2_per_um3": {"400 to 700 nm": 21, "700 to 1350 nm": 5.3}, "mean_interband_ε2_from_800_to_2500_nm": 43}, "structure": {"cell": {"a": 7.563, "c": 13.008}, "sites": [["Y", "4c", 0, 0, 0], ["Y", "16l", 0.1639, 0.6639, 0.1393], ["Ni", "8h", 0.3765, 0.8765, 0], ["Cu", "4a", 0, 0, 0.25]], "relaxed_in": "r²SCAN", "starting_structure": "a calculated one from the Alexandria database"}, "ground_state": {"method": "r²SCAN", "program": "dft", "energy_above_hull_meV_per_atom": 49, "magnetic_order": "none"}, "notes_on_the_results": {"notes": ["The free electrons' plasma energy is 2.26 eV (2.2 across c and 2.3 along c). With the transitions between bands, the lowest plasmon lies at 12.59 eV, where the mean ε₁ rises through zero and ε₂, with the free electrons' part, is 0.60.", "The mean ε₂ of the transitions between bands is already over 1 at 0.3 eV, the lowest energy that is looked at, so no onset is given. A clear window, in which it stays under 1 just above the plasmon, is looked for only where the plasmon lies under 5 eV.", "The absorption of a small sphere of it in water has no strong, clear peak between 0.5 and 5 eV, but rises to 91 μm² per μm³ by 5 eV. The sphere's plasmon needs ε₁ near −3.5 and a small ε₂.", "From 0.61 eV to 1.11 eV, ε₁ is negative for one polarisation and positive for another. But to count as hyperbolic it has to be larger in size than ε₂ in both, and no such range is 0.05 eV wide. Within that stretch it comes nearest at 0.84 eV, where ε is −14 + 54i across c and 10 + 46i along c."]}, "run_times": {"this_property": ["r²SCAN single point with independent-particle optics (16 atoms, 200 k-points, 100-point k-mesh for the optics, 286 bands, k·p interpolation between the k-points): 3.8 min on 4 vCPUs (Intel Xeon)."]}}